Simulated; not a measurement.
{"formula": "Li4TiO4", "space_group": "Cmcm", "property": "refractive index and optical absorption", "method": {"name": "r²SCAN by independent particles, moved to HSE06's gap, without excitons, local fields, phonons or spin–orbit coupling", "program": "dft", "known_error": "In our tests on 54 crystals with direct gaps over 1.2 eV, it missed the refractive index measured below the gap by 3% on average, while Abbe numbers were about a quarter too high, and absorption near the edge was often only half the measured."}, "notes": ["The onsets share the error of HSE06's gap. In our tests on 35 oxides of early transition metals to which it gave over 4 eV, HSE06's gap was always wider than the measured one, mostly an edge of absorption, by 1.0 eV on average.", "Coordinates of k are in the reciprocal axes of the conventional cell.", "The remaining notes are on the crystal's structure and ground state.", "In a wide-gap oxide of Ti, V, Nb, Ta, Mo or W, the gap in r²SCAN is typically 0 to 15% below the measured edge of absorption, by our tests."], "caution": "The crystal's structure or ground state is in some doubt; see the notes after the results.", "values": {"refractive_index_at_long_wavelengths": 1.77, "electronic_permittivity": 3.14, "refractive_index_at_589_nm": 1.8, "refractive_index_at_589_nm_by_polarisation": {"along a": 1.83, "along b": 1.76, "along c": 1.8}, "birefringence_at_long_wavelengths": 0.068, "birefringence_at_589_nm": 0.073, "abbe_number": 41, "onset_of_direct_absorption_at_1_per_μm_eV": 6.61, "onset_above_band_gap_eV": 0.15, "onset_of_direct_absorption_at_10_per_μm_eV": 6.76, "direct_absorption_at_589_nm_per_μm": 0, "efficiency_of_an_ideal_solar_cell_0.5_μm_thick_by_direct_absorption_percent": 0.0}, "structure": {"cell": {"a": 7.884, "b": 7.357, "c": 6.12}, "sites": [["Li", "8e", 0.1593, 0, 0], ["Li", "8g", 0.1456, 0.2682, 0.25], ["Ti", "4c", 0, 0.6589, 0.25], ["O", "8f", 0, 0.2031, 0.5016], ["O", "8g", 0.1982, 0.5308, 0.25]], "relaxed_in": "r²SCAN", "starting_structure": "a calculated one from the Materials Project"}, "ground_state": {"method": "r²SCAN", "program": "dft", "energy_above_hull_meV_per_atom": 0, "magnetic_order": "none"}, "notes_on_the_results": {"notes": ["Every transition is moved up by 1.32 eV, which makes the least direct gap 6.53 eV, as in HSE06. The band gap in HSE06 is 6.46 eV, and without phonons nothing is absorbed between the two.", "The transition across r²SCAN's least direct gap, at a point near k = (0.62, 0, 0), is forbidden or nearly so: its Kane energy 2|p|²/m is under 0.01 eV. The first transition at that point whose mean Kane energy is 1 eV or more lies 0.88 eV higher.", "Some polarisation reaches 1 per μm at 6.58 eV, and at 6.79 eV all of them do, a spread of 0.20 eV. By axis, it is first reached at 6.62 eV along a, 6.79 eV along b and 6.58 eV along c.", "Up to 14 eV, the mean ε₂, smoothed, has peaks of 4.0 at 7.3 eV and 7.4 at 9.0 eV.", "The remaining notes are on the crystal's structure and ground state.", "Learned potentials relaxed some other structures of this formula and put them higher, and DFT didn't calculate them, so one may still be lower."]}, "run_times": {"this_property": ["HSE06 single point with band energies (18 atoms, 32 k-points, bands at 1 k-point): 14 s on 16 vCPUs (AMD EPYC).", "r²SCAN single point with independent-particle optics, 2 runs (18 atoms, 96 k-points): 12 s (1 k-point for the optics, 40 empty bands) and 90 s (54 empty bands) on 4 vCPUs (AMD EPYC).", "Together these used 11 vCPU-minutes."]}}